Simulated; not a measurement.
{"formula": "ZrFeRuSn", "space_group": "F-43m", "property": "band gap", "method": {"name": "HSE06, without phonons or spin–orbit coupling", "program": "dft", "known_error": "In our tests HSE06 closed several narrow gaps, of up to 0.3 eV, and an optical one of 0.75 eV. A zero can also be false where the real crystal has a lower symmetry."}, "notes": ["The remaining notes are on the crystal's structure and ground state.", "r²SCAN puts the magnetic metals Cr, Fe and Co too low in energy beside many of their compounds, so one that has been made can seem unstable, most of all where that element is among its competing phases.", "r²SCAN can give a metal moments that are too large, or that the real one lacks, and can choose the wrong order."], "caution": "The crystal's structure or ground state is in some doubt; see the notes after the results.", "structure": {"cell": {"a": 6.415}, "sites": [["Zr", "4a", 0, 0, 0], ["Fe", "4c", 0.25, 0.25, 0.25], ["Ru", "4d", 0.75, 0.75, 0.75], ["Sn", "4b", 0.5, 0.5, 0.5]], "relaxed_in": "r²SCAN", "starting_structure": "a calculated one from the Open Quantum Materials Database"}, "values": {"band_gap_eV": 0.0}, "ground_state": {"method": "r²SCAN", "program": "dft", "energy_above_hull_meV_per_atom": 159, "band_gap_eV": 0.0, "band_gap_with_spin_orbit_eV": 0.0, "magnetic_order": "antiferromagnetic"}, "notes_on_the_results": {"notes": ["The bands touch, cross or nearly do, so any gap is under 0.05 eV.", "The band edges aren't followed once the gap has closed, so how far the bands overlap or have crossed is unknown.", "HSE06's result is from a start with a U on the d or f orbitals (but none in the result), which ends 100 meV per atom below the usual start, with no atom moved.", "The remaining notes are on the crystal's structure and ground state.", "In its magnetic order, a distortion strains the crystal by up to 1.2%, which is averaged out in the structure that is given."]}, "run_times": {"this_property": ["HSE06 single point with band energies, 4 runs (8 atoms, 108 k-points, spin-polarised): from 2.4 min (bands at 3 k-points) to 7.0 min (bands at 8 k-points) on 16 vCPUs (AMD EPYC), summing to 18 min.", "HSE06 single point (8 atoms, 108 k-points, spin-polarised): 83 s on 16 vCPUs (AMD EPYC).", "Together these used 5.2 vCPU-hours."]}}